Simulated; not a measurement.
{"material": "amorphous SrZrO₃ on GaN", "family": "amorphous insulators on GaN and silicon carbide", "design": {"channel": "GaN", "host": "Sr", "guest": "Zr", "share": 0.5, "nitrogen": 0}, "what": "one periodic stack of amorphous SrZrO₃ and GaN(0001), with two interfaces", "formula": "Ga120Sr21Zr21H18N120O72", "method": "Quenched from the melt with the learned potential PET-MAD, and partly relaxed in r²SCAN with the channel's inner planes held. The barriers use this stack's line-up, HSE06 edges for the channel, and dielectric-dependent PBE0 edges for the vibrating glass. The channel is two mirrored halves, whose backs are capped with hydrogen and face each other across a gap.", "check_against_measurements": {"summary": "Barriers for holes were compared with 18 photoemission values from three groups, mostly of simple oxides on GaN. A change of insulator within one group's values was 0.63 eV off, against 1.03 eV for predicting no change, but among the metal oxides alone it was hardly better than predicting no change. Barriers for electrons failed the same check (1.6 eV off, no better than no change), and oxynitrides, the interface's own dipole and the other properties are unchecked.", "properties": {"barrier for holes": {"bar": "missed, with an error in a change of 0.63 eV, where 0.5 was allowed and predicting no change gives 1.03", "least_change_taken_as_resolved": "0.65 eV"}}, "failed": {"barrier for electrons": "an error in a change of 1.63 eV, against a bar of 0.50 and 1.60 for predicting no change"}}, "known_limit": "Against 12 measured cases on GaN and SiC, ten of this method's conduction edges were within about 0.8 eV, as often high as low. MgO's was about 3 eV too low, and that of an oxide of Al and Ti 1.5 eV too high. So a change in the barrier for electrons between insulators was no better than predicting none.", "caveats": ["By our own rule, a cell is partly crystallised if its cations' strongest Bragg peak is over half a perfect crystal's. Glassy ones have 0.15 to 0.4 of it, and some lie between.", "The hybrid's gaps of these glasses can miss those of real films by about 2 eV either way. Silica's is 9.9 eV against a measured 8.9 (Afanas'ev and Stesmans, 2000), and MgO's barriers on GaN are 2.3 eV for holes and 0.1 for electrons, against a measured 1.2 and 2.8 (Supardan and colleagues, 2019)."], "against_photoemission": "This very pair wasn't compared. In the check's ZrO₂ on GaN, the insulator's conduction edge over the channel's valence edge is 0.32 eV below one group's measured value, and the barrier for holes is 0.75 eV above one group's measured value. This design may miss by another amount.", "quench_ps": 13.8, "partly_crystallised": false, "strongest_bragg_peak_of_the_cations": 0.445, "barriers_ev": {"electrons": 1.514, "holes": 0.936}, "r2scan_gap_at_one_k_point_ev": 2.281, "largest_force_left_ev_angstrom": 0.064, "structure_from_learned_potential": {"lattice_angstrom": [[9.567, 5.524, 0.0], [-9.567, 5.524, 0.0], [0.0, 0.0, 48.128]], "sites_fractional": [["Ga", 0.0204, 0.5051, 0.5828], ["Ga", 0.1649, 0.8405, 0.5843], ["Ga", 0.9998, 0.0068, 0.5847], ["Ga", 0.1658, 0.3305, 0.575], ["Ga", 0.3127, 0.6507, 0.5825], ["Ga", 0.3428, 0.1696, 0.5835], ["Ga", 0.502, 0.5006, 0.5841], ["Ga", 0.6641, 0.8276, 0.5864], ["Ga", 0.4959, 0.9911, 0.5847], ["Ga", 0.6865, 0.3316, 0.5822], ["Ga", 0.8375, 0.6671, 0.5828], ["Ga", 0.8214, 0.1787, 0.5834], ["N", 0.1668, 0.679, 0.5678], ["N", 0.334, 0.0002, 0.57], ["N", 0.1722, 0.1668, 0.5691], ["N", 0.3344, 0.4968, 0.5689], ["N", 0.492, 0.8183, 0.572], ["N", 0.5133, 0.3379, 0.5717], ["N", 0.6684, 0.6654, 0.57], ["N", 0.8287, 0.0068, 0.573], ["N", 0.6541, 0.1555, 0.5672], ["N", 0.8474, 0.5039, 0.5699], ["N", 0.9979, 0.8396, 0.5704], ["N", 0.9983, 0.3301, 0.5689], ["Ga", 0.1667, 0.6692, 0.5283], ["Ga", 0.3339, 0.9994, 0.5297], ["Ga", 0.1674, 0.1642, 0.5282], ["Ga", 0.3359, 0.5019, 0.5279], ["Ga", 0.4997, 0.832, 0.5304], ["Ga", 0.5022, 0.334, 0.5299], ["Ga", 0.6672, 0.6672, 0.5296], ["Ga", 0.8321, 0.0006, 0.5306], ["Ga", 0.6644, 0.1646, 0.528], ["Ga", 0.8352, 0.5011, 0.5292], ["Ga", 0.0002, 0.834, 0.5296], ["Ga", 0.9975, 0.3328, 0.5278], ["N", 0.0, 0.5, 0.5157], ["N", 0.1667, 0.8333, 0.5157], ["N", 0.0, 0.0, 0.5157], ["N", 0.1667, 0.3333, 0.5157], ["N", 0.3333, 0.6667, 0.5157], ["N", 0.3333, 0.1667, 0.5157], ["N", 0.5, 0.5, 0.5157], ["N", 0.6667, 0.8333, 0.5157], ["N", 0.5, 0.0, 0.5157], ["N", 0.6667, 0.3333, 0.5157], ["N", 0.8333, 0.6667, 0.5157], ["N", 0.8333, 0.1667, 0.5157], ["Ga", 0.0, 0.5, 0.475], ["Ga", 0.1667, 0.8333, 0.475], ["Ga", 0.0, 0.0, 0.475], ["Ga", 0.1667, 0.3333, 0.475], ["Ga", 0.3333, 0.6667, 0.475], ["Ga", 0.3333, 0.1667, 0.475], ["Ga", 0.5, 0.5, 0.475], ["Ga", 0.6667, 0.8333, 0.475], ["Ga", 0.5, 0.0, 0.475], ["Ga", 0.6667, 0.3333, 0.475], ["Ga", 0.8333, 0.6667, 0.475], ["Ga", 0.8333, 0.1667, 0.475], ["N", 0.1667, 0.6667, 0.4617], ["N", 0.3333, 1.0, 0.4617], ["N", 0.1667, 0.1667, 0.4617], ["N", 0.3333, 0.5, 0.4617], ["N", 0.5, 0.8333, 0.4617], ["N", 0.5, 0.3333, 0.4617], ["N", 0.6667, 0.6667, 0.4617], ["N", 0.8333, 1.0, 0.4617], ["N", 0.6667, 0.1667, 0.4617], ["N", 0.8333, 0.5, 0.4617], ["N", 0.0, 0.8333, 0.4617], ["N", 1.0, 0.3333, 0.4617], ["Ga", 0.1667, 0.6667, 0.4211], ["Ga", 0.3333, 1.0, 0.4211], ["Ga", 0.1667, 0.1667, 0.4211], ["Ga", 0.3333, 0.5, 0.4211], ["Ga", 0.5, 0.8333, 0.4211], ["Ga", 0.5, 0.3333, 0.4211], ["Ga", 0.6667, 0.6667, 0.4211], ["Ga", 0.8333, 1.0, 0.4211], ["Ga", 0.6667, 0.1667, 0.4211], ["Ga", 0.8333, 0.5, 0.4211], ["Ga", 0.0, 0.8333, 0.4211], ["Ga", 1.0, 0.3333, 0.4211], ["N", 0.0, 0.5, 0.4078], ["N", 0.1667, 0.8333, 0.4078], ["N", 0.0, 0.0, 0.4078], ["N", 0.1667, 0.3333, 0.4078], ["N", 0.3333, 0.6667, 0.4078], ["N", 0.3333, 0.1667, 0.4078], ["N", 0.5, 0.5, 0.4078], ["N", 0.6667, 0.8333, 0.4078], ["N", 0.5, 0.0, 0.4078], ["N", 0.6667, 0.3333, 0.4078], ["N", 0.8333, 0.6667, 0.4078], ["N", 0.8333, 0.1667, 0.4078], ["Ga", 0.0, 0.5, 0.3671], ["Ga", 0.1667, 0.8333, 0.3671], ["Ga", 0.0, 0.0, 0.3671], ["Ga", 0.1667, 0.3333, 0.3671], ["Ga", 0.3333, 0.6667, 0.3671], ["Ga", 0.3333, 0.1667, 0.3671], ["Ga", 0.5, 0.5, 0.3671], ["Ga", 0.6667, 0.8333, 0.3671], ["Ga", 0.5, 0.0, 0.3671], ["Ga", 0.6667, 0.3333, 0.3671], ["Ga", 0.8333, 0.6667, 0.3671], ["Ga", 0.8333, 0.1667, 0.3671], ["N", 0.1667, 0.6667, 0.3538], ["N", 0.3333, 1.0, 0.3538], ["N", 0.1667, 0.1667, 0.3538], ["N", 0.3333, 0.5, 0.3538], ["N", 0.5, 0.8333, 0.3538], ["N", 0.5, 0.3333, 0.3538], ["N", 0.6667, 0.6667, 0.3538], ["N", 0.8333, 1.0, 0.3538], ["N", 0.6667, 0.1667, 0.3538], ["N", 0.8333, 0.5, 0.3538], ["N", 0.0, 0.8333, 0.3538], ["N", 1.0, 0.3333, 0.3538], ["H", 0.3333, 1.0, 0.3326], ["H", 0.1667, 0.1667, 0.3326], ["H", 0.3333, 0.5, 0.3326], ["H", 0.5, 0.8333, 0.3326], ["H", 0.6667, 0.6667, 0.3326], ["H", 0.6667, 0.1667, 0.3326], ["H", 0.8333, 0.5, 0.3326], ["H", 0.0, 0.8333, 0.3326], ["H", 1.0, 0.3333, 0.3326], ["Ga", 0.0045, 0.5053, 0.9991], ["Ga", 0.1748, 0.8421, 0.9975], ["Ga", 0.0022, 0.0039, 0.9998], ["Ga", 0.1703, 0.3349, 0.0084], ["Ga", 0.3381, 0.6767, 0.9979], ["Ga", 0.3414, 0.1701, 0.001], ["Ga", 0.5082, 0.5041, 0.9976], ["Ga", 0.6673, 0.8323, 0.0032], ["Ga", 0.5117, 0.0055, 0.0004], ["Ga", 0.6741, 0.3365, 1.0], ["Ga", 0.8408, 0.67, 0.9989], ["Ga", 0.8374, 0.1693, 0.0007], ["N", 0.1705, 0.6731, 0.0121], ["N", 0.3413, 0.0029, 0.0132], ["N", 0.1715, 0.1684, 0.0145], ["N", 0.3389, 0.506, 0.0112], ["N", 0.5011, 0.8341, 0.0145], ["N", 0.5062, 0.3391, 0.0129], ["N", 0.672, 0.666, 0.0136], ["N", 0.8368, 0.0023, 0.0139], ["N", 0.6735, 0.171, 0.0144], ["N", 0.8394, 0.505, 0.0133], ["N", 0.0068, 0.8384, 0.0121], ["N", 0.0039, 0.3371, 0.014], ["Ga", 0.1672, 0.6681, 0.053], ["Ga", 0.3341, 0.9993, 0.0537], ["Ga", 0.1671, 0.1646, 0.0552], ["Ga", 0.3372, 0.504, 0.054], ["Ga", 0.4996, 0.8336, 0.0544], ["Ga", 0.5015, 0.3346, 0.0535], ["Ga", 0.6679, 0.6659, 0.0539], ["Ga", 0.8342, 0.0006, 0.0542], ["Ga", 0.6669, 0.1671, 0.0543], ["Ga", 0.8341, 0.5009, 0.0536], ["Ga", 0.0011, 0.8333, 0.0532], ["Ga", 0.9982, 0.334, 0.0549], ["N", 0.0, 0.5, 0.0673], ["N", 0.1667, 0.8333, 0.0673], ["N", 0.0, 0.0, 0.0673], ["N", 0.1667, 0.3333, 0.0673], ["N", 0.3333, 0.6667, 0.0673], ["N", 0.3333, 0.1667, 0.0673], ["N", 0.5, 0.5, 0.0673], ["N", 0.6667, 0.8333, 0.0673], ["N", 0.5, 0.0, 0.0673], ["N", 0.6667, 0.3333, 0.0673], ["N", 0.8333, 0.6667, 0.0673], ["N", 0.8333, 0.1667, 0.0673], ["Ga", 0.0, 0.5, 0.1079], ["Ga", 0.1667, 0.8333, 0.1079], ["Ga", 0.0, 0.0, 0.1079], ["Ga", 0.1667, 0.3333, 0.1079], ["Ga", 0.3333, 0.6667, 0.1079], ["Ga", 0.3333, 0.1667, 0.1079], ["Ga", 0.5, 0.5, 0.1079], ["Ga", 0.6667, 0.8333, 0.1079], ["Ga", 0.5, 0.0, 0.1079], ["Ga", 0.6667, 0.3333, 0.1079], ["Ga", 0.8333, 0.6667, 0.1079], ["Ga", 0.8333, 0.1667, 0.1079], ["N", 0.1667, 0.6667, 0.1212], ["N", 0.3333, 1.0, 0.1212], ["N", 0.1667, 0.1667, 0.1212], ["N", 0.3333, 0.5, 0.1212], ["N", 0.5, 0.8333, 0.1212], ["N", 0.5, 0.3333, 0.1212], ["N", 0.6667, 0.6667, 0.1212], ["N", 0.8333, 1.0, 0.1212], ["N", 0.6667, 0.1667, 0.1212], ["N", 0.8333, 0.5, 0.1212], ["N", 0.0, 0.8333, 0.1212], ["N", 1.0, 0.3333, 0.1212], ["Ga", 0.1667, 0.6667, 0.1619], ["Ga", 0.3333, 1.0, 0.1619], ["Ga", 0.1667, 0.1667, 0.1619], ["Ga", 0.3333, 0.5, 0.1619], ["Ga", 0.5, 0.8333, 0.1619], ["Ga", 0.5, 0.3333, 0.1619], ["Ga", 0.6667, 0.6667, 0.1619], ["Ga", 0.8333, 1.0, 0.1619], ["Ga", 0.6667, 0.1667, 0.1619], ["Ga", 0.8333, 0.5, 0.1619], ["Ga", 0.0, 0.8333, 0.1619], ["Ga", 1.0, 0.3333, 0.1619], ["N", 0.0, 0.5, 0.1752], ["N", 0.1667, 0.8333, 0.1752], ["N", 0.0, 0.0, 0.1752], ["N", 0.1667, 0.3333, 0.1752], ["N", 0.3333, 0.6667, 0.1752], ["N", 0.3333, 0.1667, 0.1752], ["N", 0.5, 0.5, 0.1752], ["N", 0.6667, 0.8333, 0.1752], ["N", 0.5, 0.0, 0.1752], ["N", 0.6667, 0.3333, 0.1752], ["N", 0.8333, 0.6667, 0.1752], ["N", 0.8333, 0.1667, 0.1752], ["Ga", 0.0, 0.5, 0.2159], ["Ga", 0.1667, 0.8333, 0.2159], ["Ga", 0.0, 0.0, 0.2159], ["Ga", 0.1667, 0.3333, 0.2159], ["Ga", 0.3333, 0.6667, 0.2159], ["Ga", 0.3333, 0.1667, 0.2159], ["Ga", 0.5, 0.5, 0.2159], ["Ga", 0.6667, 0.8333, 0.2159], ["Ga", 0.5, 0.0, 0.2159], ["Ga", 0.6667, 0.3333, 0.2159], ["Ga", 0.8333, 0.6667, 0.2159], ["Ga", 0.8333, 0.1667, 0.2159], ["N", 0.1667, 0.6667, 0.2292], ["N", 0.3333, 1.0, 0.2292], ["N", 0.1667, 0.1667, 0.2292], ["N", 0.3333, 0.5, 0.2292], ["N", 0.5, 0.8333, 0.2292], ["N", 0.5, 0.3333, 0.2292], ["N", 0.6667, 0.6667, 0.2292], ["N", 0.8333, 1.0, 0.2292], ["N", 0.6667, 0.1667, 0.2292], ["N", 0.8333, 0.5, 0.2292], ["N", 0.0, 0.8333, 0.2292], ["N", 1.0, 0.3333, 0.2292], ["H", 0.3333, 1.0, 0.2503], ["H", 0.1667, 0.1667, 0.2503], ["H", 0.3333, 0.5, 0.2503], ["H", 0.5, 0.8333, 0.2503], ["H", 0.6667, 0.6667, 0.2503], ["H", 0.6667, 0.1667, 0.2503], ["H", 0.8333, 0.5, 0.2503], ["H", 0.0, 0.8333, 0.2503], ["H", 1.0, 0.3333, 0.2503], ["O", 0.3211, 0.0019, 0.6702], ["O", 0.376, 0.6658, 0.8298], ["O", 0.6886, 0.8048, 0.6236], ["O", 0.994, 0.1641, 0.716], ["O", 0.8309, 0.1505, 0.7938], ["Sr", 0.608, 0.793, 0.7217], ["O", 0.7878, 0.8816, 0.9193], ["Zr", 0.132, 0.1079, 0.7066], ["O", 0.3329, 0.6941, 0.9597], ["O", 0.2837, 0.114, 0.8586], ["O", 0.6882, 0.8038, 0.7885], ["O", 0.0335, 0.048, 0.6216], ["O", 0.743, 0.04, 0.7431], ["Zr", 0.3363, 0.8272, 0.8221], ["O", 0.5139, 0.987, 0.6218], ["O", 0.4988, 0.408, 0.8601], ["Zr", 0.2588, 0.9419, 0.8795], ["Zr", 0.9304, 0.7786, 0.703], ["Zr", 0.3697, 0.868, 0.9375], ["O", 0.1636, 0.8531, 0.6228], ["O", 0.937, 0.6065, 0.6982], ["O", 0.3105, 0.2114, 0.7311], ["O", 0.2522, 0.7696, 0.9043], ["Zr", 0.2968, 0.3122, 0.8748], ["O", 0.1567, 0.3635, 0.7628], ["Zr", 0.7783, 0.1808, 0.7057], ["O", 0.2433, 0.2203, 0.9138], ["Zr", 0.8458, 0.336, 0.937], ["Sr", 0.2147, 0.4622, 0.9353], ["O", 0.7468, 0.5066, 0.8272], ["Sr", 0.1592, 0.103, 0.8152], ["O", 0.5975, 0.2081, 0.776], ["O", 0.7905, 0.2967, 0.6119], ["O", 0.221, 0.2071, 0.6723], ["O", 0.0951, 0.9124, 0.9047], ["O", 0.1994, 0.8745, 0.9584], ["Zr", 0.3411, 0.3671, 0.7566], ["Sr", 0.0858, 0.4869, 0.7099], ["O", 0.3818, 0.3483, 0.7958], ["O", 0.9167, 0.9407, 0.8217], ["O", 0.8206, 0.764, 0.7378], ["Zr", 0.1868, 0.0274, 0.6446], ["O", 0.9132, 0.3114, 0.6776], ["Sr", 0.9433, 0.2989, 0.8678], ["Zr", 0.6953, 0.6869, 0.9397], ["O", 0.433, 0.9388, 0.8596], ["O", 0.6597, 0.8212, 0.9654], ["O", 0.8457, 0.1712, 0.9624], ["O", 0.1618, 0.8029, 0.8471], ["Zr", 0.7067, 0.4732, 0.8722], ["O", 0.9503, 0.7232, 0.7915], ["O", 0.1674, 0.6781, 0.8], ["Sr", 0.5514, 0.1868, 0.6485], ["Zr", 0.9806, 0.6402, 0.8292], ["Sr", 0.8227, 0.3858, 0.7865], ["O", 0.1653, 0.5378, 0.6117], ["O", 0.907, 0.6434, 0.8693], ["Zr", 0.1721, 0.048, 0.9386], ["O", 0.5442, 0.901, 0.9126], ["O", 0.4817, 0.5152, 0.6222], ["O", 0.7441, 0.0584, 0.8591], ["Sr", 0.0083, 0.6564, 0.9201], ["O", 0.8458, 0.6783, 0.9599], ["O", 0.5417, 0.9969, 0.9629], ["O", 0.346, 0.1719, 0.6215], ["O", 0.6516, 0.261, 0.8641], ["O", 0.6288, 0.2319, 0.7031], ["O", 0.1154, 0.9188, 0.7229], ["O", 0.0063, 0.488, 0.9617], ["O", 0.6631, 0.778, 0.8491], ["Sr", 0.8996, 0.4879, 0.6488], ["O", 0.7603, 0.1576, 0.9118], ["Sr", 0.1879, 0.8372, 0.7648], ["Zr", 0.7329, 0.9432, 0.825], ["O", 0.1488, 0.2814, 0.8471], ["Sr", 0.5599, 0.5817, 0.8178], ["Sr", 0.4559, 0.7129, 0.8776], ["O", 0.83, 0.6384, 0.6209], ["Zr", 0.5987, 0.0337, 0.7719], ["O", 0.4372, 0.9044, 0.7479], ["Sr", 0.6493, 0.4621, 0.7086], ["Sr", 0.1833, 0.4679, 0.8116], ["Zr", 0.6697, 0.6207, 0.6428], ["Sr", 0.4944, 0.216, 0.8229], ["O", 0.0116, 0.4192, 0.9108], ["O", 0.267, 0.592, 0.6771], ["O", 0.3164, 0.4818, 0.8921], ["Zr", 0.9488, 0.1838, 0.7588], ["O", 0.8941, 0.3244, 0.7422], ["O", 0.6764, 0.9961, 0.6873], ["O", 0.7598, 0.4184, 0.9096], ["O", 0.0237, 0.0319, 0.9623], ["O", 0.0116, 0.9466, 0.6763], ["Zr", 0.8754, 0.8442, 0.7778], ["Sr", 0.8336, 0.996, 0.6525], ["Sr", 0.5162, 0.3195, 0.9321], ["O", 0.336, 0.1692, 0.9635], ["O", 0.6732, 0.603, 0.9019], ["Sr", 0.8736, 0.848, 0.8762], ["O", 0.4162, 0.058, 0.9096], ["O", 0.6565, 0.445, 0.6595], ["Zr", 0.7133, 0.9903, 0.9394], ["O", 0.5525, 0.9431, 0.8092], ["O", 0.4911, 0.5287, 0.7388], ["O", 0.6905, 0.3305, 0.9628], ["O", 0.0204, 0.045, 0.7689], ["O", 0.9729, 0.4581, 0.8296], ["Sr", 0.3306, 0.8018, 0.6491], ["Zr", 0.6011, 0.0803, 0.8829], ["Sr", 0.4033, 0.0564, 0.7166], ["O", 0.3185, 0.9847, 0.8017], ["O", 0.5217, 0.5196, 0.9591], ["O", 0.7313, 0.7138, 0.6818], ["Sr", 0.2542, 0.4192, 0.6473]]}, "structure_after_r2scan": {"lattice_angstrom": [[9.567, 5.524, 0.0], [-9.567, 5.524, 0.0], [0.0, 0.0, 48.128]], "sites_fractional": [["Ga", 0.0178, 0.5028, 0.5829], ["Ga", 0.1629, 0.8395, 0.5841], ["Ga", 0.9967, 0.0056, 0.5843], ["Ga", 0.1645, 0.3316, 0.5757], ["Ga", 0.3123, 0.6499, 0.5822], ["Ga", 0.3391, 0.1681, 0.5838], ["Ga", 0.4996, 0.4996, 0.584], ["Ga", 0.6626, 0.8267, 0.5863], ["Ga", 0.4937, 0.991, 0.5848], ["Ga", 0.6855, 0.3312, 0.5822], ["Ga", 0.8356, 0.666, 0.5831], ["Ga", 0.8212, 0.1784, 0.5831], ["N", 0.1652, 0.6776, 0.5679], ["N", 0.332, 0.9999, 0.5699], ["N", 0.1699, 0.167, 0.5693], ["N", 0.3337, 0.4966, 0.5684], ["N", 0.491, 0.8188, 0.5719], ["N", 0.5112, 0.3363, 0.5719], ["N", 0.667, 0.6644, 0.57], ["N", 0.8264, 0.0057, 0.5725], ["N", 0.6529, 0.1552, 0.5672], ["N", 0.8459, 0.5036, 0.5698], ["N", 0.9957, 0.8384, 0.5703], ["N", 0.9969, 0.3296, 0.5684], ["Ga", 0.1665, 0.6691, 0.5284], ["Ga", 0.3336, 0.9994, 0.5297], ["Ga", 0.1672, 0.1645, 0.5285], ["Ga", 0.3356, 0.5015, 0.5279], ["Ga", 0.4994, 0.8319, 0.5305], ["Ga", 0.5019, 0.3337, 0.5302], ["Ga", 0.667, 0.6669, 0.5297], ["Ga", 0.8316, 0.0005, 0.5306], ["Ga", 0.6641, 0.1645, 0.5281], ["Ga", 0.8352, 0.5012, 0.5293], ["Ga", 0.9997, 0.8337, 0.5297], ["Ga", 0.9976, 0.3327, 0.5278], ["N", 0.0, 0.5, 0.5157], ["N", 0.1667, 0.8333, 0.5157], ["N", 0.0, 0.0, 0.5157], ["N", 0.1667, 0.3333, 0.5157], ["N", 0.3333, 0.6667, 0.5157], ["N", 0.3333, 0.1667, 0.5157], ["N", 0.5, 0.5, 0.5157], ["N", 0.6667, 0.8333, 0.5157], ["N", 0.5, 0.0, 0.5157], ["N", 0.6667, 0.3333, 0.5157], ["N", 0.8333, 0.6667, 0.5157], ["N", 0.8333, 0.1667, 0.5157], ["Ga", 0.0, 0.5, 0.475], ["Ga", 0.1667, 0.8333, 0.475], ["Ga", 0.0, 0.0, 0.475], ["Ga", 0.1667, 0.3333, 0.475], ["Ga", 0.3333, 0.6667, 0.475], ["Ga", 0.3333, 0.1667, 0.475], ["Ga", 0.5, 0.5, 0.475], ["Ga", 0.6667, 0.8333, 0.475], ["Ga", 0.5, 0.0, 0.475], ["Ga", 0.6667, 0.3333, 0.475], ["Ga", 0.8333, 0.6667, 0.475], ["Ga", 0.8333, 0.1667, 0.475], ["N", 0.1667, 0.6667, 0.4617], ["N", 0.3333, 1.0, 0.4617], ["N", 0.1667, 0.1667, 0.4617], ["N", 0.3333, 0.5, 0.4617], ["N", 0.5, 0.8333, 0.4617], ["N", 0.5, 0.3333, 0.4617], ["N", 0.6667, 0.6667, 0.4617], ["N", 0.8333, 1.0, 0.4617], ["N", 0.6667, 0.1667, 0.4617], ["N", 0.8333, 0.5, 0.4617], ["N", 0.0, 0.8333, 0.4617], ["N", 1.0, 0.3333, 0.4617], ["Ga", 0.1667, 0.6667, 0.4211], ["Ga", 0.3333, 1.0, 0.4211], ["Ga", 0.1667, 0.1667, 0.4211], ["Ga", 0.3333, 0.5, 0.4211], ["Ga", 0.5, 0.8333, 0.4211], ["Ga", 0.5, 0.3333, 0.4211], ["Ga", 0.6667, 0.6667, 0.4211], ["Ga", 0.8333, 1.0, 0.4211], ["Ga", 0.6667, 0.1667, 0.4211], ["Ga", 0.8333, 0.5, 0.4211], ["Ga", 0.0, 0.8333, 0.4211], ["Ga", 1.0, 0.3333, 0.4211], ["N", 0.0, 0.5, 0.4078], ["N", 0.1667, 0.8333, 0.4078], ["N", 0.0, 0.0, 0.4078], ["N", 0.1667, 0.3333, 0.4078], ["N", 0.3333, 0.6667, 0.4078], ["N", 0.3333, 0.1667, 0.4078], ["N", 0.5, 0.5, 0.4078], ["N", 0.6667, 0.8333, 0.4078], ["N", 0.5, 0.0, 0.4078], ["N", 0.6667, 0.3333, 0.4078], ["N", 0.8333, 0.6667, 0.4078], ["N", 0.8333, 0.1667, 0.4078], ["Ga", 0.0, 0.5, 0.3671], ["Ga", 0.1667, 0.8333, 0.3671], ["Ga", 0.0, 0.0, 0.3671], ["Ga", 0.1667, 0.3333, 0.3671], ["Ga", 0.3333, 0.6667, 0.3671], ["Ga", 0.3333, 0.1667, 0.3671], ["Ga", 0.5, 0.5, 0.3671], ["Ga", 0.6667, 0.8333, 0.3671], ["Ga", 0.5, 0.0, 0.3671], ["Ga", 0.6667, 0.3333, 0.3671], ["Ga", 0.8333, 0.6667, 0.3671], ["Ga", 0.8333, 0.1667, 0.3671], ["N", 0.1667, 0.6667, 0.3538], ["N", 0.3333, 1.0, 0.3538], ["N", 0.1667, 0.1667, 0.3538], ["N", 0.3333, 0.5, 0.3538], ["N", 0.5, 0.8333, 0.3538], ["N", 0.5, 0.3333, 0.3538], ["N", 0.6667, 0.6667, 0.3538], ["N", 0.8333, 1.0, 0.3538], ["N", 0.6667, 0.1667, 0.3538], ["N", 0.8333, 0.5, 0.3538], ["N", 0.0, 0.8333, 0.3538], ["N", 1.0, 0.3333, 0.3538], ["H", 0.3333, 1.0, 0.3326], ["H", 0.1667, 0.1667, 0.3326], ["H", 0.3333, 0.5, 0.3326], ["H", 0.5, 0.8333, 0.3326], ["H", 0.6667, 0.6667, 0.3326], ["H", 0.6667, 0.1667, 0.3326], ["H", 0.8333, 0.5, 0.3326], ["H", 0.0, 0.8333, 0.3326], ["H", 1.0, 0.3333, 0.3326], ["Ga", 0.9992, 0.5022, 0.9987], ["Ga", 0.1699, 0.8388, 0.9977], ["Ga", 0.9976, 0.0004, 0.9998], ["Ga", 0.1672, 0.3323, 0.0085], ["Ga", 0.3338, 0.6735, 0.9978], ["Ga", 0.3361, 0.167, 0.0006], ["Ga", 0.5038, 0.5015, 0.9979], ["Ga", 0.6633, 0.8299, 0.003], ["Ga", 0.5066, 0.0024, 0.9999], ["Ga", 0.6689, 0.3336, 0.9997], ["Ga", 0.8361, 0.6673, 0.9985], ["Ga", 0.833, 0.1659, 0.0002], ["N", 0.1659, 0.6697, 0.0121], ["N", 0.3373, 0.0006, 0.013], ["N", 0.167, 0.1651, 0.0144], ["N", 0.3355, 0.5039, 0.0116], ["N", 0.4972, 0.8318, 0.0143], ["N", 0.5013, 0.3358, 0.0129], ["N", 0.6687, 0.6642, 0.0136], ["N", 0.8329, 1.0, 0.0138], ["N", 0.6695, 0.168, 0.0141], ["N", 0.8346, 0.5021, 0.0132], ["N", 0.0024, 0.8351, 0.0122], ["N", 0.0, 0.3341, 0.0135], ["Ga", 0.1665, 0.6677, 0.0529], ["Ga", 0.3338, 0.9991, 0.0534], ["Ga", 0.1666, 0.1641, 0.055], ["Ga", 0.3368, 0.5037, 0.0539], ["Ga", 0.499, 0.8335, 0.0542], ["Ga", 0.5007, 0.334, 0.0534], ["Ga", 0.6676, 0.6657, 0.0538], ["Ga", 0.8335, 0.0003, 0.0541], ["Ga", 0.6663, 0.1666, 0.054], ["Ga", 0.8332, 0.5006, 0.0534], ["Ga", 0.0003, 0.8327, 0.0531], ["Ga", 0.9974, 0.3336, 0.0546], ["N", 0.0, 0.5, 0.0673], ["N", 0.1667, 0.8333, 0.0673], ["N", 0.0, 0.0, 0.0673], ["N", 0.1667, 0.3333, 0.0673], ["N", 0.3333, 0.6667, 0.0673], ["N", 0.3333, 0.1667, 0.0673], ["N", 0.5, 0.5, 0.0673], ["N", 0.6667, 0.8333, 0.0673], ["N", 0.5, 0.0, 0.0673], ["N", 0.6667, 0.3333, 0.0673], ["N", 0.8333, 0.6667, 0.0673], ["N", 0.8333, 0.1667, 0.0673], ["Ga", 0.0, 0.5, 0.1079], ["Ga", 0.1667, 0.8333, 0.1079], ["Ga", 0.0, 0.0, 0.1079], ["Ga", 0.1667, 0.3333, 0.1079], ["Ga", 0.3333, 0.6667, 0.1079], ["Ga", 0.3333, 0.1667, 0.1079], ["Ga", 0.5, 0.5, 0.1079], ["Ga", 0.6667, 0.8333, 0.1079], ["Ga", 0.5, 0.0, 0.1079], ["Ga", 0.6667, 0.3333, 0.1079], ["Ga", 0.8333, 0.6667, 0.1079], ["Ga", 0.8333, 0.1667, 0.1079], ["N", 0.1667, 0.6667, 0.1212], ["N", 0.3333, 1.0, 0.1212], ["N", 0.1667, 0.1667, 0.1212], ["N", 0.3333, 0.5, 0.1212], ["N", 0.5, 0.8333, 0.1212], ["N", 0.5, 0.3333, 0.1212], ["N", 0.6667, 0.6667, 0.1212], ["N", 0.8333, 1.0, 0.1212], ["N", 0.6667, 0.1667, 0.1212], ["N", 0.8333, 0.5, 0.1212], ["N", 0.0, 0.8333, 0.1212], ["N", 1.0, 0.3333, 0.1212], ["Ga", 0.1667, 0.6667, 0.1619], ["Ga", 0.3333, 1.0, 0.1619], ["Ga", 0.1667, 0.1667, 0.1619], ["Ga", 0.3333, 0.5, 0.1619], ["Ga", 0.5, 0.8333, 0.1619], ["Ga", 0.5, 0.3333, 0.1619], ["Ga", 0.6667, 0.6667, 0.1619], ["Ga", 0.8333, 1.0, 0.1619], ["Ga", 0.6667, 0.1667, 0.1619], ["Ga", 0.8333, 0.5, 0.1619], ["Ga", 0.0, 0.8333, 0.1619], ["Ga", 1.0, 0.3333, 0.1619], ["N", 0.0, 0.5, 0.1752], ["N", 0.1667, 0.8333, 0.1752], ["N", 0.0, 0.0, 0.1752], ["N", 0.1667, 0.3333, 0.1752], ["N", 0.3333, 0.6667, 0.1752], ["N", 0.3333, 0.1667, 0.1752], ["N", 0.5, 0.5, 0.1752], ["N", 0.6667, 0.8333, 0.1752], ["N", 0.5, 0.0, 0.1752], ["N", 0.6667, 0.3333, 0.1752], ["N", 0.8333, 0.6667, 0.1752], ["N", 0.8333, 0.1667, 0.1752], ["Ga", 0.0, 0.5, 0.2159], ["Ga", 0.1667, 0.8333, 0.2159], ["Ga", 0.0, 0.0, 0.2159], ["Ga", 0.1667, 0.3333, 0.2159], ["Ga", 0.3333, 0.6667, 0.2159], ["Ga", 0.3333, 0.1667, 0.2159], ["Ga", 0.5, 0.5, 0.2159], ["Ga", 0.6667, 0.8333, 0.2159], ["Ga", 0.5, 0.0, 0.2159], ["Ga", 0.6667, 0.3333, 0.2159], ["Ga", 0.8333, 0.6667, 0.2159], ["Ga", 0.8333, 0.1667, 0.2159], ["N", 0.1667, 0.6667, 0.2292], ["N", 0.3333, 1.0, 0.2292], ["N", 0.1667, 0.1667, 0.2292], ["N", 0.3333, 0.5, 0.2292], ["N", 0.5, 0.8333, 0.2292], ["N", 0.5, 0.3333, 0.2292], ["N", 0.6667, 0.6667, 0.2292], ["N", 0.8333, 1.0, 0.2292], ["N", 0.6667, 0.1667, 0.2292], ["N", 0.8333, 0.5, 0.2292], ["N", 0.0, 0.8333, 0.2292], ["N", 1.0, 0.3333, 0.2292], ["H", 0.3333, 1.0, 0.2503], ["H", 0.1667, 0.1667, 0.2503], ["H", 0.3333, 0.5, 0.2503], ["H", 0.5, 0.8333, 0.2503], ["H", 0.6667, 0.6667, 0.2503], ["H", 0.6667, 0.1667, 0.2503], ["H", 0.8333, 0.5, 0.2503], ["H", 0.0, 0.8333, 0.2503], ["H", 1.0, 0.3333, 0.2503], ["O", 0.3045, 0.9972, 0.6706], ["O", 0.3492, 0.6496, 0.8301], ["O", 0.6828, 0.8014, 0.6233], ["O", 0.9697, 0.1423, 0.7153], ["O", 0.8046, 0.1297, 0.7928], ["Sr", 0.5873, 0.7783, 0.7217], ["O", 0.7713, 0.8732, 0.9186], ["Zr", 0.1126, 0.0937, 0.7056], ["O", 0.321, 0.6844, 0.9598], ["O", 0.2605, 0.0988, 0.8584], ["O", 0.6617, 0.7928, 0.7876], ["O", 0.0217, 0.0447, 0.6212], ["O", 0.7194, 0.0239, 0.742], ["Zr", 0.3096, 0.8103, 0.8223], ["O", 0.5047, 0.9858, 0.6219], ["O", 0.4756, 0.3951, 0.8599], ["Zr", 0.2358, 0.9275, 0.8793], ["Zr", 0.9108, 0.7666, 0.7033], ["Zr", 0.3529, 0.8565, 0.9371], ["O", 0.1569, 0.8491, 0.6223], ["O", 0.9157, 0.5933, 0.6989], ["O", 0.2908, 0.2011, 0.7298], ["O", 0.2334, 0.755, 0.9046], ["Zr", 0.2733, 0.2964, 0.8746], ["O", 0.1326, 0.3468, 0.7617], ["Zr", 0.7517, 0.1654, 0.7057], ["O", 0.2202, 0.2031, 0.9133], ["Zr", 0.8273, 0.3256, 0.9367], ["Sr", 0.1934, 0.452, 0.9353], ["O", 0.721, 0.488, 0.8267], ["Sr", 0.1333, 0.086, 0.8154], ["O", 0.5722, 0.186, 0.7749], ["O", 0.7941, 0.2984, 0.6112], ["O", 0.1969, 0.196, 0.6711], ["O", 0.0734, 0.8959, 0.9047], ["O", 0.1885, 0.8673, 0.9588], ["Zr", 0.318, 0.3514, 0.7564], ["Sr", 0.0637, 0.4692, 0.7104], ["O", 0.3558, 0.3304, 0.7956], ["O", 0.8899, 0.9232, 0.8212], ["O", 0.8011, 0.7546, 0.7378], ["Zr", 0.1718, 0.0202, 0.6443], ["O", 0.888, 0.2938, 0.6778], ["Sr", 0.9209, 0.2848, 0.8679], ["Zr", 0.6832, 0.6802, 0.9397], ["O", 0.4092, 0.9255, 0.8595], ["O", 0.6499, 0.816, 0.9654], ["O", 0.832, 0.1627, 0.9619], ["O", 0.1365, 0.7852, 0.8474], ["Zr", 0.6827, 0.4577, 0.8716], ["O", 0.923, 0.7062, 0.7913], ["O", 0.1408, 0.6609, 0.7999], ["Sr", 0.5353, 0.1802, 0.6497], ["Zr", 0.9551, 0.6224, 0.8286], ["Sr", 0.797, 0.3635, 0.7863], ["O", 0.1653, 0.5304, 0.6107], ["O", 0.8822, 0.6276, 0.8684], ["Zr", 0.1567, 0.0349, 0.9385], ["O", 0.526, 0.889, 0.9123], ["O", 0.4752, 0.5118, 0.6219], ["O", 0.7201, 0.0467, 0.8585], ["Sr", 0.9872, 0.6424, 0.919], ["O", 0.8349, 0.6725, 0.9597], ["O", 0.527, 0.9891, 0.9623], ["O", 0.3341, 0.1664, 0.6217], ["O", 0.6233, 0.2447, 0.8641], ["O", 0.6045, 0.2191, 0.7027], ["O", 0.0979, 0.9063, 0.7223], ["O", 0.9896, 0.4799, 0.9614], ["O", 0.6378, 0.7628, 0.8486], ["Sr", 0.8874, 0.4786, 0.6499], ["O", 0.7403, 0.1471, 0.9113], ["Sr", 0.1604, 0.8183, 0.7648], ["Zr", 0.7067, 0.9284, 0.8249], ["O", 0.1246, 0.266, 0.8473], ["Sr", 0.5359, 0.5662, 0.8173], ["Sr", 0.4316, 0.6966, 0.8777], ["O", 0.8234, 0.6329, 0.6209], ["Zr", 0.5758, 0.0126, 0.7717], ["O", 0.4144, 0.8845, 0.7478], ["Sr", 0.6292, 0.45, 0.7085], ["Sr", 0.1585, 0.4516, 0.8114], ["Zr", 0.6622, 0.616, 0.6426], ["Sr", 0.4691, 0.1978, 0.8225], ["O", 0.9924, 0.4084, 0.9105], ["O", 0.242, 0.5824, 0.6766], ["O", 0.2972, 0.4661, 0.8927], ["Zr", 0.9252, 0.1645, 0.7579], ["O", 0.8709, 0.3066, 0.7415], ["O", 0.6509, 0.983, 0.6864], ["O", 0.7411, 0.4045, 0.9089], ["O", 0.009, 0.0202, 0.9622], ["O", 0.9947, 0.9318, 0.6753], ["Zr", 0.8505, 0.8303, 0.7784], ["Sr", 0.8219, 0.9935, 0.6533], ["Sr", 0.4987, 0.3127, 0.9317], ["O", 0.3201, 0.1641, 0.9632], ["O", 0.657, 0.5914, 0.9023], ["Sr", 0.85, 0.8322, 0.8756], ["O", 0.3911, 0.0423, 0.91], ["O", 0.6451, 0.438, 0.6589], ["Zr", 0.6976, 0.9818, 0.9388], ["O", 0.5254, 0.9257, 0.8094], ["O", 0.4702, 0.5139, 0.739], ["O", 0.6741, 0.3231, 0.9625], ["O", 0.9987, 0.0294, 0.7688], ["O", 0.9474, 0.44, 0.8295], ["Sr", 0.3222, 0.8001, 0.6503], ["Zr", 0.5779, 0.0658, 0.8828], ["Sr", 0.3811, 0.0419, 0.7178], ["O", 0.2902, 0.9661, 0.8015], ["O", 0.5132, 0.514, 0.9595], ["O", 0.7125, 0.7019, 0.682], ["Sr", 0.2461, 0.4155, 0.6477]]}, "definitions": "The barrier for holes is the channel's valence edge less the insulator's, and that for electrons is the insulator's conduction edge less the channel's. By our own rule, the glass's valence edge passes over one filled level for every 20 anions, which in oxides usually puts it 0.2 to 0.7 eV under the highest, and with nitrogen can put it further. Its conduction edge passes over up to as many empty levels that are spread over fewer than ten atoms.", "run_times": ["r²SCAN and HSE06 on the channel's crystal (4 atoms): 11 s on 16 vCPUs (Intel Xeon).", "melt, quench and vibrations of the glass with PET-MAD, 6 runs (100 atoms): 1,918 to 2,003 s each on 4 vCPUs (AMD EPYC).", "r²SCAN relaxation of the glass in the DFT code, 6 runs (100 atoms): 253 to 902 s each on 16 vCPUs (AMD EPYC, Intel Xeon).", "levels of the glass in the DFT code, once with HSE06 and twice with dielectric-dependent PBE0, 6 runs (100 atoms): 263 to 706 s each on 16 vCPUs (AMD EPYC, Intel Xeon).", "melt and quench of the insulator on the channel with PET-MAD, 10 runs (282 atoms): 787 to 1,663 s each on 16 vCPUs (AMD EPYC, Intel Xeon).", "r²SCAN relaxation of the stack in the DFT code, 10 runs (372 atoms): 418 to 1,068 s each on 16 vCPUs (AMD EPYC, Intel Xeon)."]}